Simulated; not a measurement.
{"material": "amorphous Hf₆₉Si₃₁ oxide", "nominal_atomic_percent": {"Hf": 23.0, "O": 66.67, "Si": 10.33}, "how_its_cells_were_made": "The learned potential PET-MAD-S 1.6 cooled 6 melts of about 100 atoms (starting temperature 4000 to 4400 K) at 88 to 98 K/ps, with its pressure corrected to DFT's, to 45% of their starting temperature, and then to 300 K in a few ps. VASP, in r²SCAN+rVV10 without spin, then relaxed each glass's atoms and volume at 0 K. Springs kept the hot anions from pairing. So fast a quench leaves more disorder than a real glass has, and the composition may really crystallise or unmix.", "cell": "Number 5 of 6. One cell's values scatter about the glass's.", "atoms_in_the_cell": {"Hf": 23, "O": 68, "Si": 11}, "structure": {"method": "A learned potential's quench, last relaxed in r²SCAN+rVV10 by our DFT code.", "cubic_cell_side_angstrom": 11.21, "positions_angstrom": {"Hf": [[1.26, 2.86, 7.85], [7.65, 1.71, 5.25], [7.09, 0.19, 0.74], [4.54, 5.85, 10.63], [9.6, 4.76, 0.47], [1.18, 10.41, 6.26], [5.56, 8.72, 0.34], [3.13, 8.11, 8.6], [8.36, 2.52, 8.94], [9.38, 9.59, 3.93], [6.9, 5.63, 7.76], [1.96, 4.49, 4.71], [3.79, 4.73, 7.46], [5.55, 4.09, 4.53], [1.41, 4.49, 1.16], [2.61, 9.79, 2.95], [2.97, 7.61, 5.34], [6.64, 3.55, 1.22], [0.18, 1.39, 4.36], [3.87, 1.08, 4.84], [4.08, 6.07, 2.58], [9.53, 4.07, 3.73], [6.1, 10.0, 4.02]], "O": [[0.8, 7.29, 8.81], [1.32, 9.68, 1.42], [0.5, 5.72, 11.0], [0.83, 1.38, 6.46], [4.64, 7.8, 10.0], [6.22, 1.65, 1.56], [6.41, 9.92, 1.96], [1.53, 1.83, 9.81], [9.6, 8.3, 9.26], [10.36, 7.28, 6.87], [1.81, 4.41, 6.68], [2.57, 2.94, 0.73], [3.09, 5.68, 0.76], [6.96, 1.35, 10.0], [1.18, 6.51, 5.18], [9.45, 2.1, 4.41], [7.15, 6.8, 6.19], [0.39, 3.38, 4.2], [5.53, 4.4, 6.52], [9.95, 5.46, 5.02], [2.19, 5.13, 2.85], [8.85, 0.91, 1.09], [4.59, 9.34, 7.89], [7.83, 11.04, 4.33], [11.0, 0.37, 11.13], [11.15, 1.06, 2.44], [9.84, 10.0, 2.08], [10.33, 2.01, 9.07], [3.19, 0.1, 6.56], [3.61, 6.75, 7.08], [5.16, 4.21, 2.52], [5.73, 1.99, 4.57], [7.57, 3.73, 4.62], [3.33, 7.86, 3.24], [2.26, 8.81, 6.92], [5.65, 4.31, 11.03], [8.3, 4.4, 2.07], [3.72, 9.34, 1.04], [2.26, 9.36, 9.96], [7.93, 1.67, 7.16], [0.42, 4.48, 8.79], [8.97, 6.54, 11.16], [5.18, 5.33, 8.77], [3.44, 3.05, 4.81], [7.36, 6.92, 9.15], [10.77, 4.74, 2.15], [4.31, 1.83, 10.27], [11.17, 9.67, 7.65], [1.77, 9.23, 4.65], [7.54, 8.44, 4.13], [4.32, 10.82, 3.45], [5.21, 0.66, 8.15], [10.69, 10.72, 4.97], [3.16, 2.97, 8.17], [11.06, 3.13, 0.18], [5.22, 8.35, 4.99], [5.51, 10.69, 10.64], [2.67, 0.32, 0.34], [3.75, 5.64, 4.73], [2.05, 0.51, 4.09], [8.29, 3.49, 10.84], [5.37, 6.88, 1.13], [2.71, 5.82, 9.35], [7.54, 8.84, 10.94], [6.07, 6.12, 3.85], [5.51, 10.98, 5.79], [8.21, 4.25, 8.11], [10.35, 7.97, 4.33]], "Si": [[10.28, 0.21, 1.4], [10.77, 6.81, 5.36], [8.38, 7.67, 10.15], [10.76, 8.19, 8.15], [4.64, 10.73, 7.16], [6.53, 7.32, 4.83], [1.05, 5.79, 9.47], [2.41, 9.93, 0.22], [5.43, 0.82, 9.72], [2.84, 1.76, 10.9], [11.18, 1.83, 10.44]]}}, "density": {"method": "The volume that VASP's r²SCAN+rVV10 gave after the learned potential's quench.", "known_error": "It was 4% from the measured density (root mean square) in 45 oxide glasses and dense films.", "g_per_cm3": 6.49}, "thermal_conductivity": {"method": "Calculated by the harmonic theory of Allen and Feldman, in r²SCAN+rVV10 without spin, by our plane-wave PAW DFT code. That relaxed the cell's atoms again at its volume, to 0.003 eV/Å, and found its force constants by perturbation theory, at 500 eV and Γ. They were interpolated to 4×4×4 wavevectors, with the long-ranged forces of the Born charges. A mode's diffusivity sums its couplings to the others by the heat flux, and we gave that sum's delta function a Gaussian's standard deviation of 1.2 meV, which is four spacings of the lower half of the modes. The modes have Bose–Einstein statistics, and the structure is frozen at every temperature. Anharmonicity, the long free paths of sound waves, any electrons' heat and a film's interfaces are left out.", "known_error": "It usually reads low, and it failed its check on films. For about 55 bulk oxide glasses at room temperature, it gave a median 0.8 of the measured value, and 0.65 to 1.1 for eight in ten. About a quarter of those were measured as diffusivities, which we multiplied by our own heat capacities. For 19 oxide and nitride films the median was 0.8 too, but that range was 0.5 to 1.6, and it predicted the changes between one laboratory's films no better than assuming none. In–Zn and In–Ga–Zn oxides read 0.45 to 0.75, and no oxide of Hf or Zr could be checked. Other temperatures are nearly unchecked, and the cold values can be much lower still, as Si₃N₄'s was at 100 K.", "at_300_k_w_per_m_k": 0.628, "along_x_y_and_z_at_300_k_w_per_m_k": [0.631, 0.614, 0.638], "by_temperature_w_per_m_k": {"100 K": 0.337, "150 K": 0.444, "200 K": 0.524, "250 K": 0.583, "300 K": 0.628, "400 K": 0.687, "500 K": 0.722, "600 K": 0.744}}, "dielectric_response": {"method": "Perturbation theory in r²SCAN+rVV10 by our DFT code, on a shifted 2×2×2 mesh, with the ions' part from the harmonic modes at Γ. One soft mode can dominate that part in a cell.", "known_error": "These weren't themselves checked against measurements. In 356 oxide cells both constants were a median 2% above those of a method in VASP, whose static constant erred by about 25% against measured oxides. That one was 1.6 to 1.8 times too high for five of nine films with much La or Zr, and only 0.4 to 0.6 of the four highest measured constants, those of Nb₂O₅, SrTa₂O₆, LaLuO₃ and a bismuth borate.", "electronic_dielectric_constant": 3.35, "static_dielectric_constant": 10.9, "mean_born_charges_e": {"Hf": 4.68, "O": -2.16, "Si": 3.53}}, "run_times": ["r²SCAN+rVV10 relaxation, perturbation theory with a field and Allen–Feldman sums in our DFT code (102 atoms): 786 s on 16 vCPUs (AMD EPYC)."]}